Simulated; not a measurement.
{"formula": "SrRh4Ge6", "space_group": "I-42m", "property": "Bader charges", "method": {"name": "r²SCAN, with Bader's analysis of the density", "program": "our DFT code", "known_error": "In our tests on over 100 crystals, our DFT code's and VASP's mean charges of an element differed by 0.01 e in the median, and by about 0.3 e at most, in perchlorates, where our DFT code's match a calculation with all the electrons."}, "notes": ["Sites are numbered by element in the order of the structure's list, and are given only where an element's atoms differ by 0.05 e or more.", "A Bader charge is not an oxidation state: in a salt it's usually smaller, and in an alloy it also counts how the atoms share the space.", "Our own script averages the atoms' charges, and gives any maximum of the density on a bond between two like atoms of a non-metal or metalloid to those atoms.", "Electrons between the atoms, as in an electride, count as an atom's unless the density has a maximum there."], "values": {"mean_charges_e": {"Sr": 1.38, "Rh": -0.64, "Ge": 0.2}, "charges_of_unlike_sites_e": {"Ge1": 0.15, "Ge2": 0.22}, "mean_basin_volumes_Å3": {"Sr": 16.9, "Rh": 18.1, "Ge": 17.9}}, "structure": {"cell": {"a": 6.625, "c": 8.964}, "sites": [["Sr", "2a", 0, 0, 0], ["Rh", "8i", 0.1755, 0.1755, 0.4109], ["Ge", "4c", 0, 0.5, 0], ["Ge", "8i", 0.1755, 0.1755, 0.6937]], "relaxed_in": "r²SCAN", "starting_structure": "a calculated one from the Open Quantum Materials Database"}, "ground_state": {"method": "r²SCAN", "program": "our DFT code", "energy_above_hull_meV_per_atom": 35, "magnetic_order": "none"}, "run_times": {"this_property": ["Our DFT code, r²SCAN single point with Bader charges (11 atoms, 8×8×8 k-mesh): 46 s on 4 vCPUs (AMD EPYC)."]}}